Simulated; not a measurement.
{"material": "amorphous C₉₅H₅ at 3.084 g/cm³", "nominal_atomic_percent": {"C": 95.0, "H": 5.0}, "how_its_cells_were_made": "Learned potentials (NEPs) cooled 6 melts of about 105 atoms (starting temperature 4000 K) at 35 to 560 K/ps, at the stated density. Of several coolings of each, the amorphous one of lowest energy was annealed by the learned potential PET-MAD. The amorphous ones were 5 from NEP89. VASP, in r²SCAN+rVV10 without spin, then relaxed each glass's atoms at 0 K. Springs hindered gas molecules from forming while it was hot. The density is an input. So fast a quench leaves far more dangling bonds than a real film has, and the composition may really crystallise or unmix.", "remarks": ["Some of these results are doubtful; see the notes after them."], "cell": "Number 5 of 5. One cell's values scatter about the glass's.", "atoms_in_the_cell": {"C": 100, "H": 6}, "structure": {"method": "A learned potential's quench, last relaxed in r²SCAN+rVV10 by our DFT code.", "cubic_cell_side_angstrom": 8.662, "positions_angstrom": {"C": [[7.41, 4.35, 2.38], [2.77, 8.36, 0.82], [3.88, 0.18, 4.32], [1.13, 2.4, 0.71], [5.79, 7.01, 5.35], [7.77, 1.71, 2.26], [6.34, 8.32, 1.91], [7.92, 4.51, 7.92], [6.85, 5.99, 5.24], [8.47, 7.18, 3.51], [6.92, 6.94, 1.61], [3.75, 2.05, 1.68], [3.44, 8.29, 6.66], [7.38, 3.51, 5.03], [3.61, 6.61, 2.93], [5.0, 3.91, 1.11], [8.5, 7.71, 6.02], [6.65, 3.63, 7.98], [2.14, 6.3, 2.79], [8.37, 4.72, 3.5], [6.51, 2.38, 7.06], [4.85, 8.46, 1.81], [2.73, 4.96, 4.74], [0.02, 3.39, 4.22], [1.91, 7.23, 5.07], [1.32, 7.26, 3.61], [0.43, 1.64, 7.06], [3.39, 3.44, 6.75], [1.31, 8.55, 2.83], [1.71, 6.33, 1.24], [6.08, 8.42, 5.69], [6.86, 8.16, 8.14], [6.82, 0.43, 0.64], [7.03, 0.57, 3.03], [1.96, 3.33, 0.1], [3.36, 7.72, 5.3], [1.39, 2.48, 2.23], [8.23, 6.3, 5.74], [4.1, 5.6, 4.41], [4.79, 3.25, 3.9], [7.07, 2.51, 5.79], [2.81, 3.58, 5.25], [5.16, 4.54, 4.4], [1.14, 8.08, 6.02], [1.56, 0.84, 6.25], [3.66, 2.74, 4.42], [3.94, 1.96, 6.98], [5.26, 5.34, 1.23], [2.59, 4.14, 1.1], [4.21, 4.56, 7.32], [8.02, 6.02, 4.25], [3.02, 0.95, 6.75], [1.58, 3.97, 2.26], [1.8, 5.79, 5.5], [6.38, 4.63, 4.98], [4.08, 7.51, 0.83], [4.69, 1.19, 1.31], [5.38, 1.51, 7.52], [6.89, 6.69, 0.1], [5.27, 0.58, 4.73], [7.79, 1.41, 6.35], [0.23, 4.27, 6.95], [3.85, 8.16, 2.95], [3.82, 3.4, 1.33], [2.63, 0.16, 2.27], [8.06, 5.76, 8.6], [2.99, 1.48, 4.1], [2.12, 3.33, 7.45], [5.65, 5.9, 8.49], [3.41, 5.73, 7.93], [8.02, 8.66, 4.04], [8.2, 0.86, 1.02], [2.88, 5.53, 0.73], [5.53, 4.67, 7.64], [6.82, 2.94, 2.13], [2.31, 4.84, 3.23], [0.35, 1.59, 8.65], [5.73, 1.58, 0.4], [2.69, 1.62, 2.55], [1.5, 7.68, 0.61], [0.22, 2.14, 3.13], [0.43, 8.29, 1.53], [4.48, 6.76, 8.16], [6.41, 5.6, 2.16], [5.97, 1.28, 3.73], [8.31, 7.08, 1.99], [0.21, 4.68, 2.1], [4.56, 7.89, 7.33], [5.76, 2.49, 3.2], [5.73, 0.02, 7.23], [1.61, 1.48, 4.84], [6.13, 3.02, 0.75], [4.02, 6.15, 1.56], [1.32, 2.96, 5.18], [0.63, 0.87, 3.81], [4.48, 6.72, 5.18], [0.93, 3.0, 6.65], [0.3, 5.88, 1.24], [7.54, 0.08, 5.58], [0.67, 5.41, 6.2]], "H": [[2.6, 6.07, 7.29], [6.0, 5.79, 3.13], [3.31, 4.58, 2.91], [2.92, 0.54, 0.17], [7.82, 8.26, 7.67], [1.2, 7.54, 8.23]]}}, "density": {"method": "It's an input.", "g_per_cm3": 3.08}, "pressure": {"method": "The static pressure at that density, in r²SCAN+rVV10 by our DFT code.", "known_error": "It was within 1.5 GPa of VASP's in 19 films. It depends on the quench, and isn't a prediction of a deposited film's stress.", "caution": "Some of these results are doubtful; see the notes after them.", "gpa": 16.0, "notes_on_the_results": {"caution": ["At this density the quenched network is strongly compressed, so the values below aren't those of a film that is free of stress."]}}, "thermal_conductivity": {"method": "Calculated by the harmonic theory of Allen and Feldman, in r²SCAN+rVV10 without spin, by our plane-wave PAW DFT code. That relaxed the cell's atoms again at its volume, to 0.003 eV/Å, and found its force constants by perturbation theory, at 500 eV and the k-point (¼, ¼, ¼). They were interpolated to 4×4×4 wavevectors. The long-ranged forces of the Born charges are left out in this cell, where the filled and empty levels at that k-point, which may be a defect's, lie within 0.5 eV, and the levels there are smeared by 0.05 eV. A mode's diffusivity sums its couplings to the others by the heat flux, and we gave that sum's delta function a Gaussian's standard deviation of 3 meV, which is four spacings of the lower half of the modes. The modes have Bose–Einstein statistics, and the structure is frozen at every temperature. Anharmonicity, the long free paths of sound waves, any electrons' heat and a film's interfaces are left out.", "known_error": "It failed its check, and can read far too low. For 17 films of silicon nitride, silicon and carbon at room temperature, it gave a median 0.7 of the measured value, and 0.4 to 1.0 for eight in ten. It told them apart no better than one constant does. Hydrogenated silicon came out at a third of the measured value, and a bulk diamond-like carbon at under a tenth. Three carbon films read 0.8 to 1.5 at room temperature, and 0.4 to 0.9 at 100 K.", "cautions": ["Some of these results are doubtful; see the notes after them."], "at_300_k_w_per_m_k": 2.21, "along_x_y_and_z_at_300_k_w_per_m_k": [2.45, 2.76, 1.43], "by_temperature_w_per_m_k": {"100 K": 0.452, "150 K": 0.904, "200 K": 1.38, "250 K": 1.82, "300 K": 2.21, "400 K": 2.81, "500 K": 3.21, "600 K": 3.48}, "notes_on_the_results": {"cautions": ["In this cell, halving or doubling the Gaussian changes the value at 300 K by 16%.", "In this cell, halving or doubling the Gaussian changes the value at 100 K by 48%."]}}, "notes_on_the_results": {"remarks": ["1 of the 6 melts ended with crystallites or stacked layers, and is left out."]}, "run_times": ["r²SCAN+rVV10 relaxation, perturbation theory and Allen–Feldman sums in our DFT code (106 atoms): 543 s on 16 vCPUs (AMD EPYC)."]}